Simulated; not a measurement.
{"formula": "C9H11BrN2O3", "space_group": "P-1", "property": "effective masses", "method": {"name": "r²SCAN+rVV10 without spin–orbit coupling or phonons, as the bare bands' conductivity masses, averaged over each edge's carriers at 300 K", "program": "The DFT code and BoltzTraP2 26.3.1"}, "notes": ["A carrier's mass is the harmonic mean over directions.", "The distance to the next band is the least at one k-point, among the states within 0.1 eV of the edge.", "A density-of-states mass gives the effective density of states at 300 K, and can lie under the conductivity mass where a band isn't parabolic.", "Values are capped at 50 mₑ. A heavier mass is only rough, and the interpolation's noise can make it far too light.", "Coordinates of k are in the reciprocal axes of the conventional cell.", "The remaining notes are on the crystal's structure and ground state.", "In a crystal of molecules, the gap in r²SCAN+rVV10 was typically 35 to 45% narrower than by G₀W₀ in our tests."], "structure": {"cell": {"a": 7.738, "b": 7.735, "c": 9.165, "alpha": 102.03, "beta": 97.97, "gamma": 108}, "sites": [["C", "2i", 0.0039, 0.3652, 0.2095], ["C", "2i", 0.149, 0.907, 0.2515], ["C", "2i", 0.1711, 0.6072, 0.8574], ["C", "2i", 0.217, 0.9811, 0.5348], ["C", "2i", 0.2572, 0.5107, 0.7412], ["C", "2i", 0.3544, 0.1124, 0.6547], ["C", "2i", 0.4113, 0.1819, 0.4376], ["C", "2i", 0.4779, 0.239, 0.595], ["C", "2i", 0.4839, 0.2672, 0.3212], ["H", "2i", 0.083, 0.7649, 0.261], ["H", "2i", 0.0427, 0.9579, 0.2048], ["H", "2i", 0.1015, 0.859, 0.5343], ["H", "2i", 0.1388, 0.5241, 0.9399], ["H", "2i", 0.155, 0.3793, 0.6669], ["H", "2i", 0.1883, 0.2601, 0.1509], ["H", "2i", 0.2437, 0.9048, 0.1746], ["H", "2i", 0.2714, 0.7446, 0.924], ["H", "2i", 0.257, 0.5994, 0.5379], ["H", "2i", 0.368, 0.4777, 0.8033], ["H", "2i", 0.4029, 0.6385, 0.3419], ["O", "2i", 0.0686, 0.2742, 0.1043], ["O", "2i", 0.0795, 0.4221, 0.3453], ["O", "2i", 0.3844, 0.2418, 0.1931], ["N", "2i", 0.2524, 0.0251, 0.4032], ["N", "2i", 0.3358, 0.6239, 0.643], ["Br", "2i", 0.3686, 0.1262, 0.863]], "relaxed_in": "r²SCAN+rVV10", "starting_structure": "a measured one from the Crystallography Open Database"}, "values": {"electron_mass_mₑ": 13, "electron_masses_by_direction_mₑ": {"at 10° from [11−1]": 6.5, "at 6° from [111]": 14, "at 8° from [1−10]": "over 50"}, "electron_density_of_states_mass_mₑ": 10, "effective_density_of_conduction_states_at_300_K_per_cm3": 7.9e+20, "conduction_bottom_at": "zone-boundary point k = (0.5, 0, 0)", "distance_to_the_next_conduction_band_eV": 0.01, "hole_mass_mₑ": 5.3, "hole_masses_by_direction_mₑ": {"along a": 2.5, "at 13° from [01−1]": 9.2, "at 21° from the normal to the ac plane": 16}, "hole_density_of_states_mass_mₑ": 5.0, "effective_density_of_valence_states_at_300_K_per_cm3": 2.8e+20, "valence_top_at": "zone-boundary point k = (0.5, 0, −0.5)", "distance_to_the_next_valence_band_eV": 0.39}, "ground_state": {"method": "r²SCAN+rVV10", "program": "dft", "energy_above_hull_meV_per_atom": 230, "magnetic_order": "none"}, "notes_on_the_results": {"notes": ["Electrons, whose edge lies at the zone-boundary point k = (0.5, 0, 0): 6.48 mₑ at 10° from [11−1], 14.2 at 6° from [111] and 80 at 8° from [1−10], with a harmonic mean of 12.6. Their density-of-states mass, with all bands and valleys, is 9.98 mₑ. At the edge's own wavevector, the next band lies 0.07 eV higher. Among the states within 0.1 eV of the edge, that vertical distance falls to about 0.01 eV.", "The remaining notes are on the crystal's structure and ground state.", "Its volume ends 6% smaller than in the measured structure from which it began. The calculation leaves out thermal and zero-point expansion."], "on_the_method": {"known_error": "We have no test on crystals of molecules or on bands as narrow as its electrons' and holes', whose masses depend strongly on the functional, and whose real carriers often hop as small polarons."}}, "run_times": {"this_property": ["r²SCAN+rVV10 single point with band energies, 4 runs (52 atoms, 3×3×3 k-mesh): from 17 s (bands at 61 k-points) to 38 s (bands at 320 k-points) on 16 vCPUs (AMD EPYC), summing to 2.1 min.", "BoltzTraP2, band interpolation and Boltzmann transport (52 atoms, 4 bands, 311 irreducible k-points): 3 s on 4 vCPUs (AMD EPYC).", "Together these used 34 vCPU-minutes."]}}